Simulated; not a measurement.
{"formula": "MnMoO4", "space_group": "C2/m", "property": "relaxed structure and ground state", "method": {"name": "PBE", "program": "dft", "in_general": "The crystal is relaxed with density functional theory in a plane-wave PAW code, using PBE, a GGA functional, with spin. DFT starts from a learned potential's guess (PET-MAD or PET-OMat) where that lies near the starting structure, and from the starting structure too where the guess goes far. A few collinear magnetic orders are tried wherever a moment survives, and the relaxation keeps the starting symmetry unless such an order lowers it. All this is at 0 K, for perfectly ordered crystals, without zero-point energy, spin–orbit coupling, a Hubbard U or long-range dispersion forces."}, "structure": {"cell": {"a": 10.539, "b": 9.567, "c": 7.164, "beta": 106.26}, "sites": [["Mn", "4g", 0, 0.1855, 0], ["Mn", "4i", 0.207, 0, 0.3644], ["Mo", "4h", 0, 0.2513, 0.5], ["Mo", "4i", 0.2707, 0, 0.9061], ["O", "4i", 0.1422, 0, 0.0376], ["O", "4i", 0.2015, 0, 0.65], ["O", "8j", 0.0428, 0.1535, 0.3078], ["O", "8j", 0.1348, 0.347, 0.0295], ["O", "8j", 0.139, 0.3556, 0.6065]], "relaxed_in": "PBE", "starting_structure": "a measured one from the Crystallography Open Database", "before_relaxation": {"space_group": "C2/m", "cell": {"a": 10.469, "b": 9.516, "c": 7.143, "beta": 106.28}, "sites": [["Mn", "4g", 0, 0.183, 0], ["Mn", "4i", 0.2047, 0, 0.3613], ["Mo", "4h", 0, 0.2516, 0.5], ["Mo", "4i", 0.2707, 0, 0.905], ["O", "4i", 0.1413, 0, 0.0365], ["O", "4i", 0.2029, 0, 0.6534], ["O", "8j", 0.0416, 0.1545, 0.3096], ["O", "8j", 0.1355, 0.3496, 0.0302], ["O", "8j", 0.1369, 0.3548, 0.6083]]}}, "values": {"volume_Å3_per_atom": 14.45, "density_g_per_cm3": 4.12, "formation_energy_eV_per_atom": -1.851, "band_gap_eV": 1.34, "least_direct_gap_eV": 1.38, "magnetic_order": "antiferromagnetic", "net_spin_moment_μB_per_formula_unit": 0.0, "largest_atomic_spin_moment_μB": 3.96}, "measured": ["Measured at an unlisted temperature: a = 10.469 Å, b = 9.516 Å, c = 7.143 Å and β = 106.28° (Abrahams and Reddy, Journal of Chemical Physics 43, 2533, 1965; COD 1527061). The relaxed volume is 1.5% larger. In the measured cell, the relaxed fractional coordinates put every atom within 0.03 Å of its measured place."], "notes_on_the_results": {"notes": ["Relaxed MnMoO₄: space group C2/m, 24 atoms in the primitive cell, 14.45 Å³ per atom, 4.12 g/cm³", "Neighbours: Mn1 and Mn2 have 6 O at 2.06 to 2.29 Å [MnO₆ octahedron, uneven bonds, angles 78 to 99°]. Mo1 and Mo2 have 4 O at 1.76 to 1.85 Å [MoO₄ tetrahedron, angles 105 to 118°]. O1 has 1 Mo at 1.85 Å and 3 Mn (1 at 2.25 and 2 at 2.29 Å). O2, O4 and O5 have 1 Mo at 1.76 to 1.77 Å and 1 Mn at 2.06 to 2.10 Å (Mo–O–Mn 155 to 166°). O3 has 1 Mo at 1.82 Å and 2 Mn at 2.14 and 2.22 Å. The shortest Mn–Mn distance is 3.40 Å and Mn–Mo 3.53 Å.", "Formation energy: −1.851 eV per atom, from α-Mn (space group I-43m, taken as ferrimagnetic, unlike the real metal), bcc Mo (space group Im-3m) and O₂ molecules.", "Magnetism: antiferromagnetic, with no net moment. Spins are parallel out to 5.15 Å, and opposed in all of the Mn2–Mn2 pairs at 5.25 Å and in all of the Mn1–Mn1 pairs at 5.41 Å. The moments within atomic spheres, whose radii are about 0.4 of each atom's shortest bond and so grow with it, are Mn1 ±3.96, Mn2 ±3.95, Mo2 ±0.04 μB.", "This is the lowest state found from 22 collinear starts. On the structure relaxed from parallel spins, rougher runs with fewer k-points give the states these energies in meV per Mn, by the share of pairs that are opposed: this order (none of Mn1–Mn2 at 3.40 Å, none of Mn2–Mn2 at 5.16 Å and all at 5.26 Å), −22; half of Mn1–Mn2 at 3.40 Å, half of Mn2–Mn2 at 5.16 Å and all at 5.26 Å, −21; none of Mn1–Mn2 at 3.40 Å, half of Mn2–Mn2 at 5.16 Å and all at 5.26 Å, −21; all of Mn1–Mn2 at 3.40 Å, none of Mn2–Mn2 at 5.16 Å and all at 5.26 Å, −19.0; parallel, 0. With each relaxed and with the full k-points, this state lies 23 meV per Mn below parallel spins. The list leaves out further states, from −20 up.", "Band gap (PBE): 1.34 eV, indirect. The least direct gap is 1.38 eV. That is in the zone of the magnetic cell, which is twice as large as the crystal's primitive cell and folds its bands."]}, "run_times": {"this_calculation": ["The learned potential PET-OMat, first guess at the structure, which DFT may not use (24 atoms): 8 s on 4 vCPUs (AMD EPYC).", "PBE single point, 12 runs (spin-polarised): from 13 s (24 atoms, 18 k-points, light settings) to 49 s (24 atoms, 32 k-points) on 4 vCPUs (Intel Xeon), summing to 4.3 min.", "PBE single point, 19 runs (spin-polarised): from 7 s (48 atoms, 12 k-points, light settings) to 2.6 min (48 atoms, 60 k-points) on 16 vCPUs, summing to 7.9 min.", "PBE relaxation, 2 runs (spin-polarised, 6 steps): 13 s (24 atoms, 32 k-points) and 22 s (48 atoms, 18 k-points) on 16 vCPUs.", "PBE single point with band energies, 2 runs (48 atoms, 60 k-points, spin-polarised): 91 s (bands at 51 k-points) and 2.0 min (bands at 26 k-points) on 16 vCPUs.", "Together these used 3.5 vCPU-hours."]}}